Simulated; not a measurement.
{"formula": "CsAgPuSe3", "space_group": "Cmcm", "property": "electric field gradients and quadrupole couplings", "method": {"name": "r²SCAN+rVV10", "program": "dft", "known_error": "In our tests on 74 crystals, none a known magnet or with a U, 83 quadrupole couplings lay typically 10% from the measured ones, but small ones can be far off, and in four salts with nearly degenerate d orbitals Fe's Mössbauer splittings were mostly 1.6 to 3 times too large."}, "notes": ["The gradients are for atoms at rest. Vzz is the tensor's principal value of largest size. A coupling is the size of eQVzz/h, for the isotope's tabulated quadrupole moment Q (Stone, IAEA, INDC(NDS)-0833, 2021). A site's number counts its element's sites in the structure's order.", "Spin–orbit coupling is left out, which can move the gradients at and beside Pu. In our tests it moved some heavy elements' by next to nothing, and Bi's in Bi₂Se₃ by over half.", "The gradients are those of the magnetic state, whose order, uneven filling of the orbitals or slight distortion can give a site a gradient or an asymmetry that the structure's symmetry forbids. Where it makes a site's atoms differ, the largest is given. An NQR line leaves out the hyperfine field of that order, which would split it.", "The remaining notes are on the crystal's structure and ground state.", "A partly filled 5f shell has several states in r²SCAN, and a calculation can end in one that is up to 0.1 eV per atom above the lowest, with another gap and another ranking of the magnetic orders.", "r²SCAN puts the filled 5f levels of plutonium too high and the empty ones too low, so the real gap may be much wider than r²SCAN's.", "r²SCAN+rVV10 can choose the wrong magnetic order, or give one to a crystal that really has none."], "caution": "The crystal's structure or ground state is in some doubt; see the notes after the results.", "values": {"sites": {"Cs": {"Vzz_1e21_V_per_m2": 5.81, "asymmetry": 0.14, "Vzz_axis": "along a", "isotope": "133Cs", "quadrupole_coupling_size_MHz": 0.482, "highest_NQR_line_MHz": 0.103}, "Ag": {"Vzz_1e21_V_per_m2": -3.25, "asymmetry": 0.26}, "Pu": {"Vzz_1e21_V_per_m2": null}, "Se1": {"Vzz_1e21_V_per_m2": 8.86, "asymmetry": 0.68}, "Se2": {"Vzz_1e21_V_per_m2": 8.25, "asymmetry": 0.09}}}, "structure": {"cell": {"a": 4.26, "b": 15.513, "c": 10.848}, "sites": [["Cs", "4c", 0, 0.2547, 0.25], ["Ag", "4c", 0, 0.5426, 0.25], ["Pu", "4a", 0, 0, 0], ["Se", "4c", 0, 0.9412, 0.25], ["Se", "8f", 0, 0.3804, 0.5387]], "relaxed_in": "r²SCAN+rVV10", "starting_structure": "a guess, made by putting other elements into another crystal's structure, and relaxing or resizing it with learned potentials"}, "ground_state": {"method": "r²SCAN+rVV10", "program": "dft", "energy_above_hull_meV_per_atom": 0, "magnetic_order": "antiferromagnetic", "kind_of_order_is_decided_in_this_method": false}, "notes_on_the_results": {"notes": ["In 10²¹ V/m², Vzz comes out as −22.1 (asymmetry 0.78) at Pu. That isn't given as a value, since the f shell may be partly filled, and this calculation can't be relied on for which of its orbitals are filled.", "The remaining notes are on the crystal's structure and ground state.", "The ground state's moments on plutonium are the spins alone, without the orbital moments that spin–orbit coupling brings. The real moments on plutonium, and their order, may be quite different, or they may vanish.", "The magnetic order is undecided, since the lowest states are too close to rank with confidence.", "The ground state's band edges weren't searched for again with spin–orbit coupling, so its gap with that may be too wide."]}, "run_times": {"this_property": ["r²SCAN+rVV10 single point with electric field gradients (24 atoms, 60 k-points, spin-polarised): 57 s on 16 vCPUs (AMD EPYC)."]}}